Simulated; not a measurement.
{"formula": "EuPd2(SO4)4", "space_group": "C2/m", "property": "orbital make-up of the electronic states", "method": {"name": "r²SCAN, with Löwdin's projections of the states", "program": "our DFT code", "known_error": "In our tests on 61 crystals, our DFT code and VASP agreed within 0.05 eV on a centre and 1 point on a share nine times in ten, but another choice of orbitals often changes a share by 10 to 60% of itself, and typically moves a centre by 0.1 eV, or by 0.3 for an early metal's d and 0.7 for a metal's p."}, "notes": ["Our DFT code projects the states on free atoms' orbitals, made orthogonal by Löwdin's method, and our own script averages over energy, so counts and shares are approximate.", "A shell's centre is the mean energy of the middle 80% of its filled states, over all its element's atoms, and its marks are the means around their 10% and 90% points. Its count includes its share of the bonds, so a formally empty shell has one too.", "What a shell has below the lowest energy that is counted, as in the 2s bands of N, O and F, is left out, so its count can be short.", "Energies are from the Fermi level, and states are counted down to −12 eV. A shell may have gaps between its marks, so its centre is a mean and needn't be a level. Weight in a distant band can pull a mark far out, and the centre too.", "Densities of states are of both spins, and are converged to about 5%, except beside narrow peaks and in dips. Those at the Fermi level are averaged over about 0.1 eV, so beside a steep edge they take in its tail.", "The rest of the states lies in shells that aren't named, such as most elements' outer s, or in no orbital, as between the atoms. Most metals' empty p shells aren't projected on, so their neighbours' counts and shares take in part of that weight.", "The d shell of Eu is wide enough to take in part of the neighbours' states, so its weight in the filled states and at the Fermi level can be too high.", "These states are calculated without spin–orbit coupling, which would split Eu 4f.", "The remaining notes are on the crystal's structure and ground state.", "r²SCAN can make the volume of a compound of divalent Eu 5% too small. It also binds trivalent Eu too weakly, by about 0.6 eV for each Eu atom beyond its usual error, in our test against measurement.", "r²SCAN can choose the wrong magnetic order in a metal."], "caution": "The crystal's structure or ground state is in some doubt; see the notes after the results.", "values": {"filled_shells": {"Eu 5d": {"electrons_per_atom": 1.0, "centre_eV": -5.41, "lower_mark_eV": -9.3, "upper_mark_eV": -2.0}, "Eu 4f": {"electrons_per_atom": 6.2, "centre_eV": -1.23, "lower_mark_eV": -1.9, "upper_mark_eV": -0.8}, "Pd 4d": {"electrons_per_atom": 8.4, "centre_eV": -1.82, "lower_mark_eV": -5.8, "upper_mark_eV": -0.3}, "S 3p": {"electrons_per_atom": 1.2, "centre_eV": -6.91, "lower_mark_eV": -8.0, "upper_mark_eV": -3.8}, "O 2p": {"electrons_per_atom": 4.8, "centre_eV": -3.71, "lower_mark_eV": -7.7, "upper_mark_eV": -1.1}}, "states_at_the_fermi_level_per_eV_per_atom": 0.44, "mean_states_per_eV_per_atom_in_ranges_from_the_fermi_level": {"−1.5 to 0 eV": 0.84, "−0.3 to 0 eV": 0.49, "0 to 0.3 eV": 0.28, "0 to 1.5 eV": 0.057}, "shares_at_the_fermi_level_percent": {"Eu 4f": 49, "O 2p": 24, "Pd 4d": 24, "the rest": 3}, "states_at_the_fermi_level_per_eV_per_atom_of_its_element": {"Eu 5d": 0.005, "Eu 4f": 4.95, "Pd 4d": 1.19, "S 3p": 0.006, "O 2p": 0.15}}, "structure": {"cell": {"a": 8.987, "b": 8.98, "c": 8.665, "beta": 111.18}, "sites": [["Eu", "2a", 0, 0, 0], ["Pd", "2c", 0, 0, 0.5], ["Pd", "2d", 0, 0.5, 0.5], ["S", "8j", 0.162, 0.249, 0.7385], ["O", "8j", 0.0164, 0.3473, 0.6699], ["O", "8j", 0.1396, 0.1576, 0.8666], ["O", "8j", 0.1674, 0.1535, 0.5971], ["O", "8j", 0.1934, 0.162, 0.2058]], "relaxed_in": "r²SCAN", "starting_structure": "a guess, made by putting other elements into another crystal's structure, and relaxing or resizing it with learned potentials"}, "ground_state": {"method": "r²SCAN", "program": "our DFT code", "energy_above_hull_meV_per_atom": 6, "magnetic_order": "ferrimagnetic"}, "notes_on_the_results": {"notes": ["Within 1.5 eV of the Fermi level the density of states, per eV and atom and averaged over about 0.1 eV, is highest (1.46) at −0.85 eV. It stays above half of that from −1.98 to −0.68 eV, which reaches beyond those 1.5 eV. Within 1.5 eV of the Fermi level it is lowest (0.000) at +1.25 eV.", "The remaining notes are on the crystal's structure and ground state.", "Its Eu has a moment of about 6 μB, which marks it as trivalent, or nearly so. The real trivalent ion has no moment in its ground state, since its orbital moment, which is left out here, cancels its spin. r²SCAN also puts its one empty majority-spin 4f level at or just above the Fermi level, which closes any real gap or makes it far too narrow.", "r²SCAN puts europium's filled 4f states too high, which often closes a gap, and then makes its magnetic order unreliable. In that functional the crystal's electrons nearly fill whole bands, so the real one may well be a semiconductor."]}, "run_times": {"this_property": ["Our DFT code, r²SCAN single point with density of states (23 atoms, 180 k-points, 968-point k-mesh for the density of states, spin-polarised): 2.2 min on 16 vCPUs (AMD EPYC)."]}}